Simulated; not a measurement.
{"formula": "MnInTiTe3", "space_group": "P2_1/m", "property": "Bader charges", "method": {"name": "r²SCAN+rVV10, with Bader's analysis of the density", "program": "our DFT code", "known_error": "In our tests on over 100 crystals, our DFT code's and VASP's mean charges of an element differed by 0.01 e in the median, and by about 0.3 e at most, in perchlorates, where our DFT code's match a calculation with all the electrons."}, "notes": ["A Bader charge is not an oxidation state: in a salt it's usually smaller, and in an alloy it also counts how the atoms share the space.", "Our own script averages the atoms' charges, and gives any maximum of the density on a bond between two like atoms of a non-metal or metalloid to those atoms.", "The values leave out spin–orbit coupling.", "The remaining notes are on the crystal's structure and ground state.", "r²SCAN+rVV10 can choose the wrong magnetic order, or give one to a crystal that really has none."], "caution": "The crystal's structure or ground state is in some doubt; see the notes after the results.", "values": {"mean_charges_e": {"Mn": 0.81, "In": 0.57, "Ti": 1.42, "Te": -0.93}, "mean_basin_volumes_Å3": {"Mn": 14.3, "In": 27.1, "Ti": 12.3, "Te": 36.5}}, "structure": {"cell": {"a": 4.073, "b": 10.775, "c": 7.662, "beta": 103.91}, "sites": [["Mn", "2e", 0.4873, 0.25, 0.0765], ["In", "2e", 0.2051, 0.25, 0.4816], ["Ti", "2a", 0, 0, 0], ["Te", "2e", 0.8918, 0.25, 0.8462], ["Te", "4f", 0.3678, 0.5424, 0.7353]], "relaxed_in": "r²SCAN+rVV10", "starting_structure": "a calculated one from the Open Quantum Materials Database"}, "ground_state": {"method": "r²SCAN+rVV10", "program": "our DFT code", "energy_above_hull_meV_per_atom": 68, "magnetic_order": "antiferromagnetic"}, "notes_on_the_results": {"notes": ["The remaining notes are on the crystal's structure and ground state.", "The crystal's relaxation began in space group Cmcm with 12 atoms in the primitive cell, and didn't keep that symmetry.", "The ground state's band edges weren't searched for again with spin–orbit coupling, so its gap with that may be too wide.", "Calculated moments can open a gap as narrow as this crystal's in one that is really a metal, as r²SCAN's do in TaSe₂, though a real gap may also be wider."]}, "run_times": {"this_property": ["Our DFT code, r²SCAN+rVV10 single point with Bader charges (24 atoms, 60 k-points, spin-polarised): 85 s on 16 vCPUs (Intel Xeon)."]}}